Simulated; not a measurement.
{"formula": "C20H20CuN10O8", "space_group": "P-1", "property": "relaxed structure and formation energy", "method": {"name": "r²SCAN+rVV10", "program": "dft", "known_error": "On molecular and organic crystals with hydrogen in our tests, none with a Hubbard U, it put 14 formation energies 0.1 eV per atom below their measured enthalpies, and made volumes 5% too small, on average. Its competing phases and elements may have used any of our builds. Put on one zero, their energies agreed within 0.13 meV per atom in nine of ten, but about one magnetic run in fifty ended in another state."}, "notes": ["The hull is built from a list of measured and predicted phases of these elements, in the same method. Most of those were relaxed by a learned potential and then loosely by DFT, which in a few left the potential's cell as it was.", "In our tests the cohesive energies of 22 transition metals missed by 0.4 eV per atom on average, and a compound carries its elements' errors in proportion.", "The formation energy leaves out zero-point energy, which matters with so much hydrogen, and in our tests those of compounds rich in N–H bonds lay 0.06 to 0.19 eV per atom below their measured enthalpies.", "The cohesive energy is relative to free atoms, and not to free molecules.", "An organic compound can lie far above the hull and still keep, since its bonds change only over high barriers.", "The groups are judged by their atoms' distances, and leave out bonds to metals.", "A label such as C1 counts that element's sites, in the structure's order.", "The formation energy is relative to fcc Cu, graphite, O₂ molecules, N₂ molecules and H₂ molecules.", "Our list of phases has no other structure of this formula, so none was compared.", "Without a U, the gap in r²SCAN+rVV10 of a compound with moments on an open d shell can be several times too narrow.", "r²SCAN+rVV10 can choose the wrong magnetic order, or give one to a crystal that really has none."], "caution": "Some of these results are doubtful; see the notes after them.", "structure": {"cell": {"a": 8.001, "b": 8.227, "c": 9.265, "alpha": 106.93, "beta": 99.66, "gamma": 96.15}, "sites": [["Cu", "1a", 0, 0, 0], ["C", "2i", 0.1038, 0.3571, 0.2182], ["C", "2i", 0.1314, 0.2792, 0.6758], ["C", "2i", 0.1939, 0.4026, 0.8204], ["C", "2i", 0.214, 0.9373, 0.7463], ["C", "2i", 0.2295, 0.2576, 0.5627], ["C", "2i", 0.2396, 0.4883, 0.2791], ["C", "2i", 0.324, 0.26, 0.1356], ["C", "2i", 0.354, 0.5034, 0.8514], ["C", "2i", 0.3906, 0.3565, 0.5947], ["C", "2i", 0.4528, 0.4788, 0.7392], ["O", "2i", 0.0234, 0.8233, 0.3594], ["O", "2i", 0.1726, 0.8099, 0.1237], ["O", "2i", 0.3712, 0.9342, 0.331], ["O", "2i", 0.4336, 0.8918, 0.1053], ["N", "2i", 0.1437, 0.9655, 0.8484], ["N", "2i", 0.1577, 0.2156, 0.1293], ["N", "2i", 0.2866, 0.8959, 0.628], ["N", "2i", 0.3279, 0.8789, 0.1863], ["N", "2i", 0.3786, 0.4252, 0.2265], ["H", "2i", 0.0277, 0.6449, 0.77], ["H", "2i", 0.0735, 0.8131, 0.2661], ["H", "2i", 0.1172, 0.4198, 0.9082], ["H", "2i", 0.1802, 0.1606, 0.4513], ["H", "2i", 0.204, 0.8745, 0.5242], ["H", "2i", 0.2506, 0.6189, 0.3522], ["H", "2i", 0.4058, 0.1791, 0.0778], ["H", "2i", 0.4081, 0.9623, 0.6406], ["H", "2i", 0.4022, 0.6002, 0.9629], ["H", "2i", 0.4677, 0.3376, 0.5072]], "relaxed_in": "r²SCAN+rVV10", "before_relaxation": {"source": "a measured one from the Crystallography Open Database", "space_group": "P-1", "cell": {"a": 8.223, "b": 8.714, "c": 9.455, "alpha": 110.81, "beta": 96.7, "gamma": 98.88}, "sites": [["Cu", "1a", 0, 0, 0], ["C", "2i", 0.1064, 0.3598, 0.2122], ["C", "2i", 0.1361, 0.2876, 0.6742], ["C", "2i", 0.1993, 0.4074, 0.821], ["C", "2i", 0.21, 0.9432, 0.7398], ["C", "2i", 0.2315, 0.2661, 0.5607], ["C", "2i", 0.2407, 0.4884, 0.274], ["C", "2i", 0.3189, 0.2628, 0.1334], ["C", "2i", 0.3594, 0.5043, 0.8538], ["C", "2i", 0.3919, 0.3617, 0.5934], ["C", "2i", 0.4551, 0.4804, 0.7409], ["O", "2i", 0.02, 0.8124, 0.3638], ["O", "2i", 0.1612, 0.8321, 0.1247], ["O", "2i", 0.3655, 0.9115, 0.3168], ["O", "2i", 0.4149, 0.9075, 0.0983], ["N", "2i", 0.1364, 0.9624, 0.8371], ["N", "2i", 0.1547, 0.2184, 0.1239], ["N", "2i", 0.2913, 0.9112, 0.6252], ["N", "2i", 0.3155, 0.8834, 0.1788], ["N", "2i", 0.3757, 0.4254, 0.224], ["H", "2i", 0.0025, 0.6337, 0.7726], ["H", "2i", 0.0559, 0.8039, 0.2822], ["H", "2i", 0.1344, 0.4226, 0.8972], ["H", "2i", 0.1878, 0.187, 0.4619], ["H", "2i", 0.2331, 0.8917, 0.5364], ["H", "2i", 0.2417, 0.5981, 0.3378], ["H", "2i", 0.3853, 0.191, 0.0841], ["H", "2i", 0.3876, 0.977, 0.6422], ["H", "2i", 0.402, 0.5854, 0.9519], ["H", "2i", 0.4568, 0.3467, 0.5172]]}}, "values": {"formation_energy_eV_per_atom": -0.154, "energy_above_hull_meV_per_atom": 353, "cohesive_energy_eV_per_atom": 4.83, "band_gap_eV": 1.58, "gap_is_direct": true, "least_direct_gap_eV": 1.58, "density_g_per_cm3": 1.73, "volume_Å3_per_atom": 9.61, "magnetic_order": "ferromagnetic", "kind_of_order_is_decided_in_this_method": false, "net_moment_μB_per_formula_unit": 1.0, "covalent_groups_of_non_metals_per_formula_unit": {"C9H8N2O": 2, "CH2N2": 2, "NO3": 2}, "dimensions_of_bonding": 0, "is_polar": false, "nearest_neighbours_Å": {"O–H": 1.0, "N–H": 1.03, "C–H": 1.07, "C–N": 1.16, "O–N": 1.24, "C–O": 1.35, "C–C": 1.36, "Cu–N": 1.94}, "neighbours": {"Cu": "4 N (2 at 1.94 and 2 at 1.99 Å) and 2 O at 2.58 Å", "C1 and C6": "1 H at 1.07 to 1.08 Å, 1 C at 1.36 Å and 1 N at 1.37 to 1.38 Å (C–C–N 106 to 109°)", "C2": "1 O at 1.35 Å and 2 C at 1.39 and 1.40 Å", "C3, C5, C8 and C9": "1 H at 1.08 Å and 2 C at 1.38 to 1.40 Å (C–C–C 120°)", "C4": "2 N at 1.16 and 1.30 Å (176° apart)", "C7": "1 H at 1.08 Å and 2 N at 1.33 and 1.35 Å (N–C–N 110°)", "C10": "2 C at 1.39 Å and 1 N at 1.42 Å", "O1": "1 H at 1.00 Å and 1 C at 1.35 Å", "O2": "1 N at 1.27 Å and 1 Cu at 2.58 Å (N–O–Cu 114°)", "O3 and O4": "1 N at 1.24 to 1.26 Å", "N1": "1 C at 1.16 Å and 1 Cu at 1.94 Å (C–N–Cu 173°)", "N2": "2 C at 1.33 and 1.37 Å (107° apart) and 1 Cu at 1.99 Å", "N3": "2 H at 1.03 Å (116° apart) and 1 C at 1.30 Å", "N4": "3 O (1 at 1.24, 1 at 1.26 and 1 at 1.27 Å)", "N5": "3 C (1 at 1.35, 1 at 1.38 and 1 at 1.42 Å)", "H1, H3, H4, H6, H7, H9 and H10": "1 C at 1.07 to 1.08 Å", "H2": "1 O at 1.00 Å, facing 1 O at 1.64 Å (O–H···O 174°)", "H5 and H8": "1 N at 1.03 Å, facing 1 O at 1.82 to 1.83 Å (N–H···O 168 to 175°)"}, "lowest_mixture_of_other_formulas": [{"formula": "NH4CH2O2N", "space_group": "Ibam", "share_of_atoms": 0.466, "formation_energy_eV_per_atom": -0.731, "structure_is_from": "the Materials Project"}, {"formula": "C", "share_of_atoms": 0.28}, {"formula": "NH4HCO3", "space_group": "Pccn", "share_of_atoms": 0.17, "formation_energy_eV_per_atom": -0.965, "structure_is_from": "the Materials Project"}, {"formula": "N2", "space_group": "P4_2/mnm", "share_of_atoms": 0.068, "formation_energy_eV_per_atom": -0.047, "structure_is_from": "the Materials Project"}, {"formula": "Cu", "share_of_atoms": 0.017}], "energy_above_that_mixture_meV_per_atom": 353}, "measured": ["Measured at an unlisted temperature: a = 8.223 Å, b = 8.714 Å, c = 9.455 Å, α = 110.81°, β = 96.70° and γ = 98.88° (Yu and Deng, Acta Crystallographica E, 2011; COD 2231658). The relaxed volume is 7.7% smaller. In the measured cell, the relaxed fractional coordinates put every atom within 0.26 Å of its measured place."], "notes_on_the_results": {"notes": ["DFT reaches this structure both by itself and after a learned potential has taken the relaxation's first steps. No distortion of lower symmetry was looked for, except any that an order of spins or orbitals brings, so the crystal may be unstable against one.", "Its volume ends 8% smaller than in the measured structure from which it began. The calculation leaves out thermal and zero-point expansion.", "The strongest bonds, judged by their lengths, form separate CuC₂₀O₂N₈H₂₀ and NO₃ groups, and the shortest contact between those is O–H at 1.64 Å. Between atoms other than H it is Cu–O at 2.58 Å.", "The magnetic order is undecided, since the lowest states are too close to rank with confidence. The spins lie 8.0 Å or more apart and hardly couple, so they would be paramagnetic at all but the lowest temperatures.", "The band gap is direct, at the zone-boundary point k = (0.5, 0.5, −0.5). Both edges of the gap belong to the minority spin. The conduction bands are as low at the zone-boundary point k = (0, 0, 0.5), to within 0.01 eV. Here k is in the reciprocal axes of the conventional cell."]}, "run_times": {"relaxation_and_ground_state": ["The learned potential PET-MAD, first guess at the structure, which DFT may not use (59 atoms): 39 s on 4 vCPUs (AMD EPYC).", "r²SCAN+rVV10 single point, 24 runs: from 8 s (59 atoms, 18 k-points, light settings) to 57 s (118 atoms, 32 k-points, spin-polarised, light settings) on 16 vCPUs, summing to 9.1 min.", "r²SCAN+rVV10 relaxation, 8 runs (spin-polarised): from 16 s (59 atoms, 18 k-points, 2 steps) to 1.7 min (118 atoms, 12 k-points, 17 steps) on 16 vCPUs (AMD EPYC), summing to 7.3 min.", "r²SCAN+rVV10 single point with band energies, 2 runs (59 atoms, 80 k-points, spin-polarised): 61 s (bands at 30 k-points) and 80 s (bands at 98 k-points) on 16 vCPUs (AMD EPYC).", "Together these used 5.1 vCPU-hours."]}}